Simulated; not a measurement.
{"material": "amorphous Ti₈₄Te₁₆ oxide", "nominal_atomic_percent": {"O": 66.67, "Te": 5.33, "Ti": 28.0}, "how_its_cells_were_made": "The learned potential PET-MAD-S 1.6 cooled 6 melts of about 100 atoms (starting temperature 2900 to 3200 K) at 63 to 71 K/ps, with its pressure corrected to DFT's, to 45% of their starting temperature, and then to 300 K in a few ps. VASP, in r²SCAN+rVV10 without spin, then relaxed each glass's atoms and volume at 0 K. Springs kept the hot anions from pairing. So fast a quench leaves more disorder than a real glass has, and the composition may really crystallise or unmix.", "cells": 6, "density": {"method": "The volume that VASP's r²SCAN+rVV10 gave after the learned potential's quench.", "known_error": "It was 4% from the measured density (root mean square) in 45 oxide glasses and dense films.", "g_per_cm3": 4.19}, "thermal_conductivity": {"method": "Calculated by the harmonic theory of Allen and Feldman, in r²SCAN+rVV10 without spin, by our plane-wave PAW DFT code. That relaxed each cell's atoms again at its volume, to 0.003 eV/Å, and found its force constants by perturbation theory, at 500 eV and Γ. They were interpolated to 4×4×4 wavevectors, with the long-ranged forces of the Born charges. A mode's diffusivity sums its couplings to the others by the heat flux, and we gave that sum's delta function a Gaussian's standard deviation of 1.2 meV, which is four spacings of the lower half of the modes. The modes have Bose–Einstein statistics, and the structure is frozen at every temperature. Anharmonicity, the long free paths of sound waves, any electrons' heat and a film's interfaces are left out.", "known_error": "It usually reads low, and it failed its check on films. For about 55 bulk oxide glasses at room temperature, it gave a median 0.8 of the measured value, and 0.65 to 1.1 for eight in ten. About a quarter of those were measured as diffusivities, which we multiplied by our own heat capacities. For 19 oxide and nitride films the median was 0.8 too, but that range was 0.5 to 1.6, and it predicted the changes between one laboratory's films no better than assuming none. In–Zn and In–Ga–Zn oxides read 0.45 to 0.75, and no oxide of Hf or Zr could be checked. Other temperatures are nearly unchecked, and the cold values can be much lower still, as Si₃N₄'s was at 100 K.", "numerical_tests": "In tests on three to fourteen oxide cells each, other k-points, a higher cutoff or HSE06 moved the value at 300 K by under 2%. Twice the atoms moved Al₂O₃'s by 2%, and SiO₂'s by −1 ± 8%. VASP's force constants, with our own sum, agreed within 3% in two cells.", "cautions": ["Some of these results are doubtful; see the notes after them."], "at_300_k_w_per_m_k": 1.02, "its_standard_error_over_the_cells": 0.01, "by_cell_at_300_k_w_per_m_k": {"1": 1.01, "2": 1.03, "3": 0.992, "4": 1.08, "5": 1.01, "6": 0.988}, "thermal_diffusivity_at_300_k_mm2_per_s": 0.41, "by_temperature_w_per_m_k": {"100 K": 0.46, "150 K": 0.671, "200 K": 0.826, "250 K": 0.937, "300 K": 1.02, "400 K": 1.12, "500 K": 1.18, "600 K": 1.22}, "notes_on_the_results": {"cautions": ["In cell 4, some interpolated modes away from Γ are imaginary, and are left out."]}}, "minimum_thermal_conductivity": {"method": "Cahill and Pohl's formula, for comparison, with the speeds of sound from Voigt's averages of VASP's r²SCAN+rVV10 elastic constants. For those a learned potential proposed how the ions follow a strain.", "known_error": "For about 75 oxides and nitrides, the value at 300 K was a median 1.0 times the measured one, and 0.7 to 1.6 for eight in ten. Such cells' Young's moduli average about a fifth under the measured ones, so the speeds are probably a tenth low.", "longitudinal_and_transverse_speeds_km_per_s": [5.62, 3.06], "at_300_k_w_per_m_k": 1.1, "at_high_temperature_w_per_m_k": 1.2}, "thermodynamics": {"method": "Our harmonic sums over the same r²SCAN+rVV10 modes of our DFT code, at constant volume.", "known_error": "They weren't checked against measurements. They leave out anharmonicity, expansion, the glass transition and the configurational entropy.", "heat_capacity_j_per_g_k": {"100 K": 0.223, "150 K": 0.353, "200 K": 0.457, "250 K": 0.535, "300 K": 0.593, "400 K": 0.668, "500 K": 0.711, "600 K": 0.738}, "vibrational_entropy_at_300_k_j_per_k_and_mole_of_atoms": 18.0, "zero_point_energy_mev_per_atom": 72.9}, "vibrations": {"method": "Our sums over the same harmonic r²SCAN+rVV10 modes and Allen–Feldman diffusivities of our DFT code, with the cells pooled. A participation ratio is 1 where all atoms share a mode's energy equally.", "known_error": "They weren't checked against measurements. In four cells of various glasses, VASP's wavenumbers agreed within about 5 cm⁻¹ (root mean square). So small a cell describes the lowest band poorly, and overstates a localised mode's participation ratio.", "columns": ["per cent of the modes", "their mean diffusivity in mm²/s", "per cent of the conductivity at 300 K", "their mean participation ratio at Γ", "per cent of the infrared intensity at Γ, by the Born charges of every cell"], "by_wavenumber_per_cm": {"0 to 50": [1.1, 1.1, 4.1, 0.18, 0.1], "50 to 100": [5.6, 0.575, 10.5, 0.24, 0.8], "100 to 150": [7.2, 0.507, 11.8, 0.38, 1.4], "150 to 200": [8.6, 0.456, 12.2, 0.45, 3.3], "200 to 250": [8.9, 0.443, 12.0, 0.46, 5.1], "250 to 300": [8.8, 0.416, 10.5, 0.46, 7.0], "300 to 350": [8.1, 0.384, 8.5, 0.47, 11.0], "350 to 400": [7.5, 0.343, 6.5, 0.44, 9.8], "400 to 450": [7.1, 0.32, 5.4, 0.42, 10.3], "450 to 500": [7.0, 0.309, 4.7, 0.4, 12.3], "500 to 550": [6.0, 0.3, 3.7, 0.37, 10.1], "550 to 600": [5.1, 0.288, 2.7, 0.32, 9.0], "600 to 650": [4.8, 0.275, 2.2, 0.32, 6.3], "650 to 700": [3.1, 0.255, 1.2, 0.26, 4.4], "700 to 750": [2.6, 0.335, 1.1, 0.3, 2.3], "750 to 800": [2.9, 0.365, 1.3, 0.27, 2.6], "800 to 850": [2.7, 0.326, 0.9, 0.22, 2.0], "850 to 900": [1.8, 0.315, 0.5, 0.17, 1.4], "900 to 950": [1.0, 0.186, 0.2, 0.09, 0.7], "950 to 1000": [0.1, 0.086, 0.0, 0.03, 0.2]}}, "dielectric_response": {"method": "Perturbation theory in r²SCAN+rVV10 by our DFT code, on a shifted 2×2×2 mesh, with the ions' part from the harmonic modes at Γ. One soft mode can dominate that part in a cell, so these are medians over every cell.", "known_error": "These weren't themselves checked against measurements. In 356 oxide cells both constants were a median 2% above those of a method in VASP, whose static constant erred by about 25% against measured oxides. That one was 1.6 to 1.8 times too high for five of nine films with much La or Zr, and only 0.4 to 0.6 of the four highest measured constants, those of Nb₂O₅, SrTa₂O₆, LaLuO₃ and a bismuth borate.", "electronic_dielectric_constant": 5.37, "static_dielectric_constant": 27.7, "mean_born_charges_e": {"O": -2.6, "Te": 4.65, "Ti": 5.3}}, "run_times": ["r²SCAN+rVV10 relaxation, perturbation theory with a field and Allen–Feldman sums in our DFT code, 6 runs (99 to 102 atoms): 509 to 605 s each on 16 vCPUs (AMD EPYC)."]}